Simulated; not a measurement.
{"film": "amorphous Ga–Zn oxide (Ga:Zn = 1:5)", "defect": "a proton", "series": "Protons in whole cells of amorphous In–Ga–Zn oxides, from film to film", "method": "Plane-wave PAW DFT in our DFT code, at the one k-point (¼, ¼, ¼) and at the film's own fixed lattice. r²SCAN found the structures, with the middle of a smooth cutoff at 330 eV in the searches and then at 540 eV. HSE06, DD-PBE0 and HISS are single points at those structures, at 510 eV. DD-PBE0 has 1/ε∞ = 0.288 of exact exchange, by the film's calculated ε∞, and HISS is a double range-separated hybrid. An even number of electrons was relaxed without spin, and then tested for a lower magnetic state in r²SCAN, but not in the hybrids. \"HSE06, relaxed\" has each structure converged again in HSE06. The search alone was at the k-point (½, ½, ½). A site is named by the metals about its O in the perfect film. The proton was relaxed from three starts on every O, and from more on the lower ones, with no anneal of the film. The hydride was relaxed in holes throughout the cell, and again about the lowest. A minimum or a hop wasn't kept if its atoms that move over 0.5 Å are 20 or more, and form a chain across the cell, and so join their own images. A glass can relax for good when it's disturbed. So at low or limiting minima the defect was undone and the film relaxed, and any gain of over 0.05 eV was added back there, and at each minimum that is nearer to that film than to the first. That test can miss a gain, so a low site may still owe some of its depth to one. It can also find a gain that a form hadn't taken, which puts that form too high. H⁻ was also searched at a few single sites of the same cell, at (¼, ¼, ¼) and with its hops. The lowest of those forms count too where, after tests for a chain and for a gain, they lie clearly under the others in r²SCAN or in a hybrid's single point. At −1, H was also searched throughout the cell as a hydroxyl beside two electrons that metals trap, mostly by drawing two metals together as the O between them made way. That search was at (¼, ¼, ¼), and passed over any form whose undoing left the glass itself lower. Each such form has its own correction for images. It had no hops, so how fast it arises is unknown. Hops between those minima were then tried in rounds, the likeliest to carry the flow first, by nudged elastic bands or from guessed saddles, and each saddle was converged and relaxed down both sides. It gets the lesser of their gains, and lies no lower than either. A converged elastic band also joins its own ends, at its top, and a low one that failed to was run longer, with twice the images. A band can step over a narrow saddle or a gain, or pass through a minimum or a hop that spans the cell, and so may join its ends too low. The search paired only minima whose O lie within 3.5 Å in the perfect film, and tried at most two hops between two O. But the film can shift two O together, so a last stage also allowed pairs whose O lie further apart, and any hop that was guessed to be low. It tried those that were likely to lower the way across, in up to six rounds. The long-range barrier is the top of the lowest way that was found from a site to its own periodic image, over the cell's lowest site, without the zero-point energy. The diffusivity D is that of one defect in equilibrium on the whole periodic network, as the mean of three axes. The search aims at the lowest way in any direction, so D is often that of one channel, which repeats from cell to cell. Rates are from harmonic transition-state theory with quantum modes and no thermal expansion, times Skodje and Truhlar's tunnelling factor for a parabolic barrier. A prefactor is one saddle's rate divided by exp(−barrier/kT), so it includes the zero-point energy, which the barrier leaves out. Every method's rate has r²SCAN's prefactor, in which any other mode within 15 cm⁻¹ of zero counts as 15. The modes are the whole cell's, at the search's settings. A site's share of the time includes its vibrations' free energy, and a rate from the lowest site counts only for that site's share. Only the sites and saddles that matter most were converged at 540 eV, and have their own hybrids and modes. The rest keep the search's energies, moved as those moved on average, though a hybrid can reorder them by a few tenths of an eV. A linear fit of ours, of the hybrids' energies to interatomic distances, then picked any further minima of charge +1 that a hybrid might put under the lowest, and up to three of those were converged too. One was passed over if it lay in another relaxed film, or if its own or a neighbour's undoing showed a gain in r²SCAN, or by that fit one of over half its depth in a hybrid. No value is the fit's. It also picked saddles to converge, where their assumed heights made a hybrid's way across seem too low or too high. A step's free energy is never taken as lower than that of either end. Where unconverged minima more than halved D in that way, the weightiest were converged too. A missed hop would make D too low, and a missed deeper site too high. A real film also has rarer and deeper sites than one cell, and other defects that trap, so fewer defects should move more slowly there. A formation energy has the Fermi level at the same method's conduction edge, with the atoms at rest, counts O from ½O₂ and H from ½H₂, and has Kumagai and Oba's correction for a charge's images, as the mean over the cell's converged structures at that charge. The level is the Fermi level at which the lowest forms that were found at the two charges tie, wherever they lie in the cell. It's counted from that edge, so one in the gap is negative. D at the edge is for the Fermi level at the conduction edge, if the proton freely becomes the cell's lowest hydride or, where that was searched, its lowest hydroxyl beside two trapped electrons, which are assumed not to move. It counts H's own three modes in each. A hydride can in fact hop, which may raise it by several decades where the (+1/−1) level is in the gap, while a lower form at −1 would lower it. In, Ga and Zn count as bonded to O within 2.65, 2.35 and 2.5 Å, and to H within 2.45, 2.2 and 2.25. A bond to O is broken or made if it passes that by 0.15 Å on both sides.", "film's_making": "The film is modelled by 7 cubic, periodic and stoichiometric cells of 150 atoms, with no surface and no hydrogen of their own. A learned potential cooled each from a melt, at 30 K/ps from 1,900 to 700 K, at no pressure. Most compositions were cooled more slowly, but those like this one then tend to crystallise. 1 more of this film's cells was dropped for beginning to crystallise. r²SCAN relaxed the cells to zero pressure, though a cube keeps a shear stress of about 1 GPa, and aged them: it put a vacancy (neutral, and +2) or a proton at each O, or a hydride beside each metal atom, relaxed, undid that and relaxed again, and kept any form that was over 0.04 eV lower with no O–O or metal–metal bond. A wider search can still find lower ones. A sputtered or ALD film isn't made so, and its structure may differ.", "known_errors": "In six cells of different compositions, r²SCAN's search went on with more starts at every O and about 70% more hops, but within its limits on which minima it pairs. That moved the barrier by at most 0.04 eV (3%), and D at 300 °C by at most 0.4 of a decade. An anneal by a learned potential, of 32 ps at up to 900 K, then led to a deeper site in two, by 0.12 and 0.18 eV (9 and 15% of the barrier, and about a decade in D), or in all six, by up to 0.5, if changes that span the cell count. In 14 cells the lowest site and the two weightiest saddles were converged again in a cell eight times as large, in r²SCAN at the lower cutoff and with no new search. The heights of 27 saddles moved by 0.12 eV (root mean square; 9% of the mean barrier), and by up to 0.3, while 1 didn't converge. None of those cells was of lowered density. Some of a site's depth in a hybrid may be a gain of the film's that r²SCAN lacks. The remaining tests were of single hops in such films. At the full cutoff and with opposite finite differences, 12 hops' r²SCAN prefactors moved by 0.08 of a decade (root mean square; 20%), but the harmonic approximation itself wasn't tested. At the same structures, 31 r²SCAN barriers differed in VASP by 0.05 eV (root mean square; 6%). Against the RPA at the same structures, 36 barriers of defects with H were on average 12% lower in r²SCAN, and 7 to 8% in HSE06 and DD-PBE0, while HISS's scattered by 12%. For 24 of bare vacancies, the root mean square difference was 5% in HSE06 and DD-PBE0, 10% in r²SCAN and 14% in HISS.", "lab_check": "For H⁺ in crystalline In₂O₃, HSE06's diffusivity at 450 °C was 6 times the measured one, within our bar of 30 times, but its activation energy was 44% (0.21 eV) too high, which misses our bar of 25%. In amorphous InGaZnO₄, HSE06's diffusivity (a geometric mean of eight cells) was off from four measured ones by a factor of 12 (from the logarithms' root mean square), within the bar of 30, being about 12 times too low at 100 °C and 19 times too high at 400. Its activation energy was 54% (0.44 eV) over the slope through those four, which misses the bar of 25%, and the other methods' were 46 to 68% over. The search was widened after the first comparison, in which HSE06 had a factor of 14 and 61%. The four are from one study, by way of a later paper's figure, of films rich in H whose ratio we took to be 1:1:1, and don't lie on one line: deuterium's slope up to 200 °C is 0.89 eV, and H's from 300 °C is 1.29. In crystalline ZnO, where we set no bar as measured slopes disagree, HSE06's diffusivity at 300 °C was about 85 times two measured ones, which traps may lower. Models of films' anneals and transistors' drift that were built on like calculations have missed their tests against measurements.", "cell": {"name": "cell 6", "atoms": "Ga12 Zn60 O78", "side_Å": 12.24, "film's_density_g/cm³": 5.27, "defects_per_cm³": "5e+20"}, "search": "360 relaxations and 374 tried hops (14 of them in the last stage) gave 383 minima and 291 saddles that were kept. Of those, 9 sites and 12 tops were converged at 540 eV and kept, which in r²SCAN at 300 °C have 95% of the defect's time and 64% of the resistance. The main ones are given.", "lowest_sites": [{"site": "O 136 (Zn4)", "hydrogen": [{"nearest_O_Å": 1.038, "next_O_Å": 1.49, "between_those_O_Å": 2.52, "nearest_O's_metals": "Zn at 2.01 Å (4 O), Zn at 2.05 Å (4 O), Zn at 2.09 Å (5 O)", "Bader_charge_e": 0.63}], "film's_change": {"furthest_move": "O by 1.10 Å", "move_over_0.5_Å": "5 O and 5 Zn", "bonds_broken": "9 Zn–O", "bonds_made": "8 Zn–O"}, "over_the_lowest_eV": {"r²SCAN": 0.0, "HSE06": 0.0, "DD-PBE0": 0.0, "HISS": 0.06, "HSE06, relaxed": 0.0}, "share_of_the_defect's_time_in_r²SCAN": {"100 °C": "12%", "400 °C": "6%"}, "notes": ["Here or in a minimum beside it the film itself has relaxed for good, for which 0.06 eV, from the search, was added to every method's energy."]}, {"site": "O 136 (Zn4)", "hydrogen": [{"nearest_O_Å": 1.006, "next_O_Å": 1.66, "between_those_O_Å": 2.65, "nearest_O's_metals": "Zn at 2.03 Å (4 O), Zn at 2.09 Å (4 O), Zn at 2.11 Å (4 O)", "Bader_charge_e": 0.62}], "film's_change": {"furthest_move": "O by 1.17 Å", "move_over_0.5_Å": "8 O and 6 Zn", "bonds_broken": "12 Zn–O", "bonds_made": "9 Zn–O"}, "over_the_lowest_eV": {"r²SCAN": 0.0, "HSE06": 0.01, "DD-PBE0": 0.0, "HISS": 0.0, "HSE06, relaxed": 0.0}, "share_of_the_defect's_time_in_r²SCAN": {"100 °C": "14%", "400 °C": "12%"}, "notes": ["Here or in a minimum beside it the film itself has relaxed for good, for which 0.06 eV, from the search, was added to every method's energy."]}, {"site": "O 123 (GaZn2)", "hydrogen": [{"nearest_O_Å": 1.032, "next_O_Å": 1.51, "between_those_O_Å": 2.53, "nearest_O's_metals": "Ga at 1.82 Å (4 O), Zn at 2.08 Å (4 O), Zn at 2.32 Å (5 O)", "Bader_charge_e": 0.63}], "film's_change": {"furthest_move": "O by 1.17 Å", "move_over_0.5_Å": "4 O and 5 Zn", "bonds_broken": "7 Zn–O", "bonds_made": "7 Zn–O"}, "over_the_lowest_eV": {"r²SCAN": 0.05, "HSE06": 0.04, "DD-PBE0": 0.05, "HISS": 0.1, "HSE06, relaxed": 0.03}, "share_of_the_defect's_time_in_r²SCAN": {"100 °C": "26%", "400 °C": "25%"}, "notes": ["Here or in a minimum beside it the film itself has relaxed for good, for which 0.06 eV, from the search, was added to every method's energy."]}], "lowest_way_across_in_r²SCAN": {"steps": 24, "sites": "O 109 (Zn5), O 81 (Zn4), O 117 (Zn4), O 146 (Zn4), O 123 (GaZn2), O 136 (Zn4), O 85 (GaZn3), O 139 (GaZn2), O 119 (Zn4), O 122 (GaZn3), O 126 (Ga2Zn), O 78 (Zn4), O 109 (Zn5)"}, "limiting_steps": [{"step": "the proton moves to another O", "top": "a saddle", "sites": ["GaZn2", "GaZn2"], "H_moves_Å": 1.34, "film's_change": {"furthest_move": "O by 1.10 Å", "move_over_0.5_Å": "2 O and 1 Zn", "bonds_broken": "2 Zn–O", "bonds_made": "2 Zn–O"}, "hydrogen": [{"nearest_O_Å": 1.134, "next_O_Å": 1.32, "between_those_O_Å": 2.43, "nearest_O's_metals": "Ga at 1.86 Å (4 O), Zn at 2.06 Å (4 O), Zn at 2.15 Å (4 O)", "Bader_charge_e": 0.62}], "atoms_within_3.5_Å_of_the_moving_H_xyz": "H 0.00 0.00 0.00; O -0.45 0.97 -0.37; O 0.82 -1.01 0.25; Zn 1.08 0.49 -1.80; Ga 0.17 2.18 0.89; Ga 1.91 -0.43 1.59; Zn -0.09 -2.61 -0.06; O 1.15 1.17 2.12; O 2.46 1.07 -0.41; Zn -2.47 0.88 -0.75; O -2.33 -0.38 1.54; Zn -1.03 0.37 2.63; O 0.54 -1.17 -2.74; O -1.73 -2.37 -1.06; Ga -1.35 -1.44 -2.58; O -1.97 0.31 -2.57; Zn -2.95 -1.72 0.24; O -1.21 2.40 2.14", "imaginary_wavenumber_cm⁻¹": 381, "over_the_lowest_site_eV": {"r²SCAN": 1.37, "HSE06": 1.46, "DD-PBE0": 1.5, "HISS": 1.72, "HSE06, relaxed": 1.46}, "prefactor_from_r²SCAN's_lowest_site_THz": {"100 °C": 430.0, "200 °C": 230.0, "300 °C": 160.0, "400 °C": 130.0}, "share_of_the_network's_resistance_in_r²SCAN": {"100 °C": "13%", "400 °C": "6%"}}, {"step": "the proton moves to another O, with its O–H bond whole at the top", "top": "a saddle", "sites": ["GaZn3", "Ga2Zn"], "H_moves_Å": 1.91, "film's_change": {"furthest_move": "O by 0.68 Å", "move_over_0.5_Å": "2 O", "bonds_made": "1 Ga–O"}, "hydrogen": [{"nearest_O_Å": 0.982, "next_O_Å": 1.82, "between_those_O_Å": 2.53, "nearest_O's_metals": "Ga at 1.95 Å (5 O), Ga at 1.95 Å (4 O)", "Bader_charge_e": 0.59}], "atoms_within_3.5_Å_of_the_moving_H_xyz": "H 0.00 0.00 0.00; O 0.60 0.26 0.73; O -1.10 1.10 -0.96; Ga -0.64 1.68 1.23; Ga 2.27 0.20 -0.29; O -1.27 -2.03 0.11; Zn -2.21 -0.59 -0.88; Zn 0.67 -2.55 0.21; Zn 0.34 1.05 -2.47; O 2.13 -1.60 -0.73; Zn -1.36 -1.51 2.04; O 2.18 1.06 -1.87; O 0.56 -2.20 2.18; O -0.83 1.04 3.11; O 0.69 2.94 1.55; O -2.94 -0.33 1.85", "imaginary_wavenumber_cm⁻¹": 219, "over_the_lowest_site_eV": {"r²SCAN": 1.27, "HSE06": 1.35, "DD-PBE0": 1.37, "HISS": 1.49, "HSE06, relaxed": 1.35}, "prefactor_from_r²SCAN's_lowest_site_THz": {"100 °C": 62.0, "200 °C": 68.0, "300 °C": 75.0, "400 °C": 81.0}, "share_of_the_network's_resistance_in_r²SCAN": {"100 °C": "13%", "400 °C": "12%"}}, {"step": "the proton turns on its O", "top": "a saddle", "sites": ["GaZn3"], "H_moves_Å": 2.2, "film's_change": {"furthest_move": "O by 1.04 Å", "move_over_0.5_Å": "1 O", "bonds_broken": "1 Zn–O"}, "hydrogen": [{"nearest_O_Å": 0.976, "next_O_Å": 2.08, "between_those_O_Å": 2.99, "nearest_O's_metals": "Ga at 1.86 Å (4 O), Zn at 2.03 Å (5 O)", "Bader_charge_e": 0.56}], "atoms_within_3.5_Å_of_the_moving_H_xyz": "H 0.00 0.00 0.00; O 0.93 0.22 -0.21; Zn -0.90 -0.56 1.74; O -1.61 -1.31 0.18; Zn 0.09 0.77 -1.98; Ga 1.85 -1.27 0.42; O -1.29 1.45 1.31; O -1.84 1.02 -1.66; O 0.93 -1.61 1.98; Zn -1.30 2.42 -0.36; O 0.47 2.62 -1.28; Zn -2.96 -0.20 -0.62; O 1.93 -2.44 -0.94; O 0.49 -0.54 -3.27; Zn 2.31 2.56 -0.45", "imaginary_wavenumber_cm⁻¹": 378, "over_the_lowest_site_eV": {"r²SCAN": 1.32, "HSE06": 1.4, "DD-PBE0": 1.41, "HISS": 1.52, "HSE06, relaxed": 1.37}, "prefactor_from_r²SCAN's_lowest_site_THz": {"100 °C": 21.0, "200 °C": 25.0, "300 °C": 28.0, "400 °C": 31.0}, "share_of_the_network's_resistance_in_r²SCAN": {"100 °C": "8%", "400 °C": "12%"}}, {"step": "the proton turns on its O", "top": "a saddle", "sites": ["Zn5"], "H_moves_Å": 2.38, "film's_change": {"furthest_move": "O by 0.49 Å", "bonds_made": "1 Zn–O"}, "hydrogen": [{"nearest_O_Å": 0.969, "next_O_Å": 1.96, "between_those_O_Å": 2.74, "nearest_O's_metals": "Zn at 2.02 Å (4 O), Zn at 2.04 Å (4 O), Zn at 2.13 Å (4 O)", "Bader_charge_e": 0.54}], "atoms_within_3.5_Å_of_the_moving_H_xyz": "H 0.00 0.00 0.00; O -0.63 0.23 -0.70; O 0.61 -1.65 0.86; Zn -1.36 -1.34 0.54; Zn 1.85 0.32 0.98; Zn 0.74 1.44 -1.61; O 1.44 2.19 0.04; O 0.77 1.07 2.38; Zn -2.46 1.07 -0.73; Zn -0.12 2.54 1.25; O -1.66 -0.80 2.48; O -0.37 -2.70 -1.58; O 3.27 -0.32 -0.08; Ga 0.93 -3.19 -0.19; O -1.82 2.80 0.18", "imaginary_wavenumber_cm⁻¹": 539, "over_the_lowest_site_eV": {"r²SCAN": 1.32, "HSE06": 1.42, "DD-PBE0": 1.45, "HISS": 1.62, "HSE06, relaxed": 1.42}, "prefactor_from_r²SCAN's_lowest_site_THz": {"100 °C": 72.0, "200 °C": 69.0, "300 °C": 71.0, "400 °C": 74.0}, "share_of_the_network's_resistance_in_r²SCAN": {"100 °C": "4%", "400 °C": "5%"}, "sets_the_barrier_in": ["r²SCAN", "HSE06", "DD-PBE0", "HISS", "HSE06, relaxed"]}], "long-range_barrier_eV": {"r²SCAN": 1.32, "HSE06": 1.42, "DD-PBE0": 1.45, "HISS": 1.62, "HSE06, relaxed": 1.42}, "its_range_across_methods": {"eV": 0.29, "percent_of_their_mean": 20}, "that_barrier_plus_the_lowest_site's_formation_energy_eV": {"r²SCAN": 0.19, "HSE06": 0.46, "DD-PBE0": 0.9, "HISS": 0.82, "HSE06, relaxed": 0.47}, "level_(+1/−1)_between_the_lowest_forms,_with_H⁻_alone_at_−1,_from_the_conduction_edge_eV": {"r²SCAN": 0.94, "HSE06": 0.74, "DD-PBE0": 0.29, "HISS": 0.37, "HSE06, relaxed": 0.73}, "that_level_with_the_lower_of_H⁻_and_a_hydroxyl_beside_two_trapped_electrons_eV": {"r²SCAN": 0.6, "HSE06": 0.41, "DD-PBE0": 0.02, "HISS": 0.32, "HSE06, relaxed": 0.4}, "methods_agree_on_that_one's_sign": true, "diffusivity": {"100 °C": {"log10_of_D_in_cm²/s": {"r²SCAN": -18.8, "HSE06": -19.9, "DD-PBE0": -20.3, "HISS": -21.9, "HSE06, relaxed": -20.0}, "range_in_decades": 3.1, "log10_of_D_at_the_edge": {"r²SCAN": -18.8, "HSE06": -19.9, "DD-PBE0": -20.4, "HISS": -21.9, "HSE06, relaxed": -20.0}, "proton's_over_deuteron's_in_r²SCAN": 1.9}, "200 °C": {"log10_of_D_in_cm²/s": {"r²SCAN": -15.3, "HSE06": -16.1, "DD-PBE0": -16.4, "HISS": -17.6, "HSE06, relaxed": -16.1}, "range_in_decades": 2.3, "log10_of_D_at_the_edge": "the same", "proton's_over_deuteron's_in_r²SCAN": 1.5}, "300 °C": {"log10_of_D_in_cm²/s": {"r²SCAN": -12.9, "HSE06": -13.6, "DD-PBE0": -13.8, "HISS": -14.8, "HSE06, relaxed": -13.6}, "range_in_decades": 1.8, "log10_of_D_at_the_edge": {"r²SCAN": -12.9, "HSE06": -13.6, "HISS": -14.8, "HSE06, relaxed": -13.6}, "proton's_over_deuteron's_in_r²SCAN": 1.4}, "400 °C": {"log10_of_D_in_cm²/s": {"r²SCAN": -11.3, "HSE06": -11.8, "DD-PBE0": -12.0, "HISS": -12.8, "HSE06, relaxed": -11.9}, "range_in_decades": 1.5, "log10_of_D_at_the_edge": {"r²SCAN": -11.3, "HSE06": -11.8, "DD-PBE0": -12.1, "HISS": -12.8, "HSE06, relaxed": -11.9}, "proton's_over_deuteron's_in_r²SCAN": 1.3}}, "Arrhenius_fit_of_D": {"activation_energy_eV": {"r²SCAN": 1.25, "HSE06": 1.34, "DD-PBE0": 1.38, "HISS": 1.52, "HSE06, relaxed": 1.35}, "log10_of_D0_in_cm²/s": {"r²SCAN": -1.9, "HSE06": -1.8, "DD-PBE0": -1.7, "HISS": -1.4, "HSE06, relaxed": -1.8}}, "notes": ["The defect was undone at 58 minima of charge +1, and gains of up to 0.06 eV were added back at 19 of all 383.", "At 1 of these sites and saddles the modes failed, or didn't suit a minimum or a saddle, so the others' stand in."], "run_times": ["rough r²SCAN relaxations of a search, in our DFT code, 59 runs (150 atoms): 24 to 396 s each on 4 vCPUs (AMD EPYC, Intel Xeon).", "rough r²SCAN searches for saddles, from guesses or nudged elastic bands, with their descents, in our DFT code, 329 runs (151 atoms): 77 to 6,098 s each on 4 vCPUs (AMD EPYC, Intel Xeon).", "rough r²SCAN nudged elastic bands with twice the images, and their saddles and descents, in our DFT code, 3 runs (151 atoms): 603 to 2,668 s each on 8 vCPUs (AMD EPYC, Intel Xeon).", "rough r²SCAN searches for saddles, from guesses or nudged elastic bands, with their descents, in our DFT code, 14 runs (151 atoms): 61 to 760 s each on 8 vCPUs (AMD EPYC, Intel Xeon).", "rough r²SCAN relaxations of a search, in our DFT code, 5 runs (150 atoms): 84 to 182 s each on 8 vCPUs (Intel Xeon).", "r²SCAN relaxation and single point, in our DFT code, 9 runs (151 atoms): 139 to 580 s each on 8 vCPUs (AMD EPYC, Intel Xeon).", "single points in HSE06, DD-PBE0, HISS, with the search for lower states, in our DFT code, 21 runs (151 atoms): 36 to 52 s each on one H100.", "HSE06 relaxation and single point, in our DFT code, 9 runs (151 atoms): 20 to 32 s each on one H100.", "the whole cell's rough r²SCAN force constants, by finite differences, in our DFT code, 21 runs (151 atoms): 104 to 157 s each on one H100.", "r²SCAN saddle search and single point, in our DFT code, 12 runs (151 atoms): 168 to 601 s each on 8 vCPUs (AMD EPYC, Intel Xeon).", "HSE06 saddle search and single point, in our DFT code, 12 runs (151 atoms): 22 to 66 s each on one H100.", "the molecule H₂ in each method, in our DFT code (2 atoms): 46 s on one H200."]}